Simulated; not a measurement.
{"formula": "AgBiO2", "space_group": "P2_1/m", "property": "spin–orbit splittings at the band edges", "method": {"name": "r²SCAN with spin–orbit coupling", "program": "dft", "known_error": "In our tests on 11 semiconductors with no atom heavier than tellurium, r²SCAN's split-off energies were typically 5% under the measured ones (in Carrier and Wei, arXiv:cond-mat/0403409), while its gaps are usually too narrow, and its spin splittings have had only one test against measurement (Sakano et al., arXiv:1205.3005)."}, "notes": ["The bands, and so the gap, were made self-consistent with spin–orbit coupling, with no atom moved.", "The crystal has an inversion, which with time reversal keeps every level twofold, so no band's spins are split.", "Coordinates of k are in the reciprocal axes of the conventional cell.", "The remaining notes are on the crystal's structure and ground state.", "r²SCAN+rVV10 puts Cu's and Ag's filled d levels too high, so such a compound's gap is typically 0.8 to 1.5 eV too narrow, and can close.", "With spin–orbit coupling a gap in r²SCAN+rVV10 is usually too narrow, so it needn't be nearer the real one than the gap without."], "caution": "The crystal's structure or ground state is in some doubt; see the notes after the results.", "structure": {"cell": {"a": 5.816, "b": 3.49, "c": 6.735, "beta": 101.22}, "sites": [["Ag", "2e", 0.1952, 0.25, 0.092], ["Bi", "2e", 0.7326, 0.25, 0.3838], ["O", "2e", 0.0933, 0.25, 0.3735], ["O", "2e", 0.3113, 0.25, 0.8201]], "relaxed_in": "r²SCAN+rVV10", "starting_structure": "a calculated one from the Alexandria database"}, "values": {"r²SCAN_gap_without_the_coupling_eV": 1.94, "r²SCAN_gap_with_the_coupling_eV": 1.75, "valence_top_at": "near k = (0, 0.14, 0)", "conduction_bottom_at": "near k = (0.38, 0, 0.18)", "valence_spin_splitting_meV": 0, "valence_spin_splitting_coefficient_α_eV_Å": 0, "conduction_spin_splitting_meV": 0, "conduction_spin_splitting_coefficient_α_eV_Å": 0}, "ground_state": {"method": "r²SCAN+rVV10", "program": "dft", "energy_above_hull_meV_per_atom": 48, "magnetic_order": "none"}, "notes_on_the_results": {"notes": ["Without the coupling, neither edge is a threefold level that lies clear of the other bands, so no split-off energy is given.", "The remaining notes are on the crystal's structure and ground state.", "Another structure of this formula, one from the Materials Project in space group P2_1/m too but with its atoms arranged differently, lies 22 meV per atom below the crystal."]}, "run_times": {"this_property": ["r²SCAN single point, 2 runs (8 atoms): 9 s (72 k-points) and 18 s (280 k-points) on 4 vCPUs (AMD EPYC).", "r²SCAN single point with band energies, 3 runs (8 atoms, 72 k-points): from 7 s (bands at 11 k-points) to 13 s (bands at 151 k-points) on 4 vCPUs (AMD EPYC), summing to 30 s.", "r²SCAN+SOC single point with band energies (8 atoms, 72 k-points, with a search for the band edges over many further k-points): 12 s on 16 vCPUs (AMD EPYC).", "Together these used 7.0 vCPU-minutes."]}}